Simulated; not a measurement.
{"title": "Diffusion of Hf through TiSi, by Ti vacancies", "series": ["Guests in TiSi, on the Ti site", "Hf in silicides, on a metal's site"], "method": "Plane-wave PAW DFT in our DFT code, in a neutral periodic cell of the ideal crystal, of fixed size, at 0 K, with no zero-point energy or spin–orbit coupling. The learned potential PET-MAD-S 1.6 proposed starting structures, and gives none of the values. r²SCAN relaxed them with quicker settings: a 2×2×2 k-mesh, a smearing of 0.2 eV, coarser grids, larger cores for a host's late metals, and plane waves that fade out around 390 eV. r²SCAN's energies are single points at those structures, on a 6×6×5 mesh (interpolated from a coarser one) with that cutoff at 390 eV and a search for lower electronic and magnetic states, and are extrapolated from a smearing of 0.1 eV to none. PBEsol, RPBE and optB86b-vdW gave single points on the coarse mesh, with spin only where r²SCAN has moments and with those structures stretched to each one's own lattice, and take r²SCAN's correction for the mesh.", "search": "The potential found 18 forms and tried 61 paths between them. r²SCAN then made 15 relaxations, screened the saddles that could matter by single points, and made 10 climbing-image elastic bands, from bent starts. No saddle's vibrations were calculated. The search allows one vacancy, within 5.8 Å of the guest, and at most one host atom on a wrong site, so it leaves out clusters of vacancies. This is diffusion through the perfect lattice, while in a real film grain boundaries are often much faster.", "definitions": "The migration barrier is the highest saddle of the lowest path found on which the guest can travel without end, over the defect's lowest form. The pair has to travel as a whole, so the vacancy must also get round the guest, or leave it and come back. A binding energy is positive where the two attract. The activation energies are the highest saddle over the lone guest on its site, with and without the cost of making the vacancy, and hold at low temperature while few guests are paired. But where a vacancy costs less than the binding energy, most guests on these sites are paired in equilibrium, so the one with equilibrium vacancies counts from the pair, and equals the migration barrier. Clusters aren't allowed for. A guest that prefers another sort of site has to pay that difference too. A removed host atom goes to a reservoir at either of two limits. Each is where the host meets that pure element (hexagonal close-packed Ti; diamond-cubic Si) or, if that comes first, where the other element's vacancies cost nothing. Each method has its own limits, which are named as in r²SCAN. These are outer bounds, which ignore antisites, the host's other compounds and any that the guest would form. A relaxation volume is by how much the defect would swell the crystal at a fixed shape (which the bulk modulus also assumes), and directions are on the conventional cell's three axes.", "known_errors": "Against measurements, the main method's activation energies with equilibrium vacancies, taken at a pure element's chemical potential or midway between the two and not at these records' narrower limits, were 51% off on average (2.25 eV, and at worst 101% too high, for Mo in MoSi₂) for 10 cases in TiC, ZrC, NbC, NiAl, MoSi₂, TiSi₂, CoSi₂ and TiN, and 9 were too high. That misses our mark for the values. The other functionals erred alike. The cell's size and the search's limits explain a part. The rest, which wasn't tested, is probably that real samples are off stoichiometry, and diffuse by clusters of defects or along boundaries. So diffusion in a real film may be many decades faster. The barrier wasn't checked apart from the other terms. In tests, a final mesh 1.6 times as dense moved 9 barriers by 0.01 eV on average (0.4% of their size, and 0.03 eV at most), and 21 vacancies' formation energies by 0.03 eV on average (1.4% of their size, and 0.13 eV at most). Cells of twice the size moved 14 barriers by 0.09 eV on average (3.0% of their size, and 0.39 eV at most), and 12 vacancies' formation energies by 0.07 eV on average (2.3% of their size, and 0.29 eV at most). VASP in our DFT code's place moved 7 barriers by 0.01 eV on average (0.3% of their size, and 0.02 eV at most), and 4 vacancies' formation energies by 0.01 eV on average (0.3% of their size, and 0.02 eV at most). The search can miss a lower path or form. Of 53 routes that a test searched again, twice as hard and with other potentials, 4 ended with a saddle or a resting form over 0.1 eV lower, and 2 with one that much higher, by up to 23% of the barrier. Binding energies are less sure in proportion. The denser mesh moved 7 of them by 0.03 eV on average (9% of their size, and 0.06 eV at most), and the larger cells moved 10 by 0.04 eV (10%, and 0.14 eV at most).", "host": {"name": "TiSi", "structure": "FeB type", "space_group": "Pnma (62)", "r²SCAN lattice constants, Å": [6.507, 3.631, 4.99], "r²SCAN bulk modulus, GPa": 155, "supercell": "96 sites, at least 11.91 Å from their images", "formation energy, eV per atom": {"r²SCAN": -0.81, "PBEsol": -0.85, "RPBE": -0.74, "optB86b-vdW": -0.77}, "r²SCAN mean Bader charges, e": {"Ti": 1.26, "Si": -1.26}, "r²SCAN chemical potentials, in eV from the pure elements'": {"Ti-rich": {"Ti": 0.0, "Si": -1.61}, "Si-rich": {"Ti": -1.61, "Si": 0.0}}}, "values": {"migration barrier, eV": {"r²SCAN": 3.49, "PBEsol": 3.54, "RPBE": 3.25, "optB86b-vdW": 3.42}, "vacancy's formation energy, eV": {"against pure Ti": {"r²SCAN": 3.43, "PBEsol": 3.44, "RPBE": 3.09, "optB86b-vdW": 3.26}, "Ti-rich": {"r²SCAN": 3.43, "PBEsol": 3.44, "RPBE": 3.09, "optB86b-vdW": 3.26}, "Si-rich": {"r²SCAN": 1.82, "PBEsol": 1.74, "RPBE": 1.61, "optB86b-vdW": 1.71}}, "activation energy with equilibrium vacancies, eV": {"Ti-rich": {"r²SCAN": 6.88, "PBEsol": 6.94, "RPBE": 6.3, "optB86b-vdW": 6.64}, "Si-rich": {"r²SCAN": 5.27, "PBEsol": 5.23, "RPBE": 4.83, "optB86b-vdW": 5.09}}, "binding energy of the lowest pair, eV": {"r²SCAN": 0.04, "PBEsol": 0.04, "RPBE": 0.04, "optB86b-vdW": 0.04}, "activation energy at a fixed concentration of vacancies, eV": {"r²SCAN": 3.45, "PBEsol": 3.5, "RPBE": 3.21, "optB86b-vdW": 3.38}, "r²SCAN binding energy of a pair 4.99 Å apart, partly with the quicker settings, eV": 0.0, "the path's highest hop that moves the guest": {"in which": "the guest moves 3.16 Å", "its top over the lowest pair, eV": {"r²SCAN": 3.31, "PBEsol": 3.3, "RPBE": 3.1, "optB86b-vdW": 3.21}}, "directions": "That barrier is for travel along [0 1 0] or any equivalent. A vacancy that goes further than 5.8 Å from the guest wasn't tried, and might open more directions at that barrier.", "migration barrier in all three dimensions (an upper bound), eV": {"r²SCAN": 4.08, "PBEsol": 4.06, "RPBE": 3.8, "optB86b-vdW": 3.95}, "agreement": "r²SCAN, PBEsol, RPBE and optB86b-vdW put the migration barrier from 3.25 to 3.54 eV, a spread of 8% of r²SCAN's value."}, "rates": {"about": "Each is log₁₀ of a rate in s⁻¹, as ν exp(−E/kT) with that functional's energy. ν is 5.7 THz, the frequency in a sine-shaped well of the limiting hop's r²SCAN height, length and mass. That leaves out the entropy and the number of equivalent hops, which can add two or more decades, and an error of 0.1 eV is 0.75 decades at 400 °C.", "one pair's passages over the highest saddle": {"100 °C": {"r²SCAN": -34.4, "PBEsol": -35.1, "RPBE": -31.1, "optB86b-vdW": -33.4}, "400 °C": {"r²SCAN": -13.4, "PBEsol": -13.8, "RPBE": -11.6, "optB86b-vdW": -12.8}, "800 °C": {"r²SCAN": -3.6, "PBEsol": -3.9, "RPBE": -2.5, "optB86b-vdW": -3.3}}}, "the lowest form, in r²SCAN": {"form": "The guest is on a site of Ti, 0.03 Å from its centre. Empty site: Ti (5.0 Å from the guest).", "guest's nearest atoms' distances, Å": {"Si": [2.61, 2.63, 2.63, 2.64, 2.73, 2.75, 2.76], "Ti": [3.18, 3.21, 3.22, 3.23, 3.24, 3.25]}, "guest's Bader charge, e": 1.35, "guest's Bader volume, Å³": 14.0, "guest's moment, μB": 0.0, "relaxation volume, Å³": 2.6, "atoms around the guest (x y z from it, Å)": "Si -0.89 -0.03 -2.46; Si -1.49 1.82 1.17; Si 1.85 -1.87 0.09; Si -1.47 -1.86 1.16; Si 1.96 1.88 0.16; Si 2.41 -0.01 -1.34; Si -0.89 -0.03 2.61; Ti -2.30 1.80 -1.27; Ti 0.96 1.80 -2.49; Ti -2.31 -1.85 -1.27; Ti 0.92 1.79 2.52; Ti 0.96 -1.84 -2.49; Ti 0.95 -1.84 2.50; Ti 3.26 -0.04 1.22; Ti -3.27 -0.03 1.23"}, "the highest saddle, in r²SCAN": {"on a hop in which": "an atom of Ti moves 3.26 Å", "that atom's nearest atoms' distances, Å": {"Si": [2.35, 2.4, 2.54, 2.72, 2.83], "Ti": [2.71, 2.76]}, "guest's nearest atoms' distances, Å": {"Si": [2.61, 2.64, 2.64, 2.66, 2.66, 2.72, 2.84], "Ti": [3.21, 3.22, 3.24, 3.24, 3.27, 3.35]}, "guest's Bader charge, e": 1.38, "guest's Bader volume, Å³": 14.2, "guest's moment, μB": 0.0, "relaxation volume, Å³": 11.3, "atoms around the guest (x y z from it, Å)": "Si -0.90 -0.04 -2.45; Si 1.85 -1.88 0.09; Si -1.53 1.81 1.17; Si 2.06 1.68 -0.08; Si -1.49 -1.87 1.17; Si -0.84 0.01 2.59; Si 2.44 -0.12 -1.45; Ti -2.35 1.78 -1.28; Ti 0.98 1.75 -2.52; Ti -2.31 -1.87 -1.28; Ti 0.92 -1.87 2.49; Ti 0.93 -1.87 -2.51; Ti 0.72 2.97 1.35"}, "path": {"about": "Energies here are r²SCAN's with the quicker settings, over form A, which is the lowest with the final ones. These hops can be repeated without end, and each round advances the guest by 1.82 Å along [0 1 0] on average.", "forms": {"A": {"energy, eV": 0.0, "form": "The guest is on a site of Ti, 0.03 Å from its centre. Empty site: Ti (5.0 Å from the guest)."}, "B": {"energy, eV": 0.08, "form": "The guest is on a site of Ti, 0.03 Å from its centre. Empty site: Ti (3.3 Å from the guest)."}, "C": {"energy, eV": 0.02, "form": "The guest is on a site of Ti, 0.01 Å from its centre. Empty site: Ti (3.5 Å from the guest)."}, "D": {"energy, eV": 0.08, "form": "The guest is on a site of Ti, 0.02 Å from its centre. Empty site: Ti (3.6 Å from the guest)."}, "E": {"energy, eV": 0.05, "form": "The guest is on a site of Ti, 0.01 Å from its centre. Empty site: Ti (3.2 Å from the guest)."}}, "hops": [{"from": "A", "to": "B", "in which": "an atom of Ti moves 3.27 Å", "top, eV": 3.15}, {"from": "B", "to": "C", "in which": "an atom of Ti moves 3.26 Å", "top, eV": 3.15}, {"from": "C", "to": "B", "in which": "an atom of Ti moves 3.26 Å", "top, eV": 3.15}, {"from": "B", "to": "D", "in which": "an atom of Ti moves 3.26 Å", "top, eV": 3.48}, {"from": "D", "to": "E", "in which": "an atom of Ti moves 3.24 Å", "top, eV": 3.09}, {"from": "E", "to": "E", "in which": "the guest moves 3.16 Å", "top, eV": 3.29}, {"from": "E", "to": "D", "in which": "an atom of Ti moves 3.24 Å", "top, eV": 3.09}, {"from": "D", "to": "B", "in which": "an atom of Ti moves 3.26 Å", "top, eV": 3.48}, {"from": "B", "to": "A", "in which": "an atom of Ti moves 3.27 Å", "top, eV": 3.15}]}, "run_times": ["r²SCAN relaxation of the perfect supercell, in our DFT code (96 atoms): 67 s on 16 vCPUs (AMD EPYC).", "r²SCAN single points at the full cutoff, on the fine mesh with a search for lower electronic states, and on the coarse mesh, in our DFT code, 9 runs (95 to 96 atoms): 22 to 33 s each on one H100.", "single points in PBEsol, RPBE, optB86b-vdW, in our DFT code, 4 runs (95 to 96 atoms): 9 to 30 s each on one H100.", "relaxations of a reference crystal or molecule in each functional, in our DFT code, 8 runs (2 to 8 atoms): 5 to 53 s each on 8 vCPUs (AMD EPYC).", "a search for forms and paths with the learned potential PET-MAD-S 1.6, which only proposes structures (95 atoms): 442 s on 8 vCPUs (Intel Xeon).", "a stretch of the search for the lowest path, which is many r²SCAN relaxations and elastic bands, in our DFT code (95 atoms): 138 s on one H100.", "a search for single sites' forms with the learned potential PET-MAD-S 1.6, which only proposes structures, 2 runs (95 to 96 atoms): 58 to 288 s each on 4 vCPUs (Intel Xeon).", "r²SCAN relaxations of one site, in our DFT code, 2 runs (95 to 96 atoms): 49 to 77 s each on 8 vCPUs (AMD EPYC, AMD EPYC 9755)."]}